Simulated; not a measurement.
{"formula": "FeMo2O8(O2)", "space_group": "P-1", "property": "effective masses", "method": {"name": "r²SCAN+rVV10 without spin–orbit coupling or phonons, as the bare bands' conductivity masses, averaged over each edge's carriers at 300 K", "program": "The DFT code and BoltzTraP2 26.3.1", "known_error": "We have no test on magnets or on bands as narrow as its electrons' and holes', whose masses depend strongly on the functional, and whose real carriers often hop as small polarons."}, "notes": ["A carrier's mass is the harmonic mean over directions.", "The distance to the next band is the least at one k-point, among the states within 0.1 eV of the edge.", "The moments are held in their order, which a real crystal may have lost at 300 K. Another order, even of nearly the same energy, can halve or double a heavy mass.", "Values are capped at 50 mₑ. A heavier mass is only rough, and the interpolation's noise can make it far too light.", "Coordinates of k are in the reciprocal axes of the conventional cell.", "The remaining notes are on the crystal's structure and ground state.", "Without a U, the gap in r²SCAN+rVV10 of a compound with moments on an open d shell can be several times too narrow.", "r²SCAN+rVV10 can choose the wrong magnetic order, or give one to a crystal that really has none."], "caution": "Some of these results are doubtful; see the notes after them.", "structure": {"cell": {"a": 7.249, "b": 7.524, "c": 6.749, "alpha": 71.61, "beta": 87.97, "gamma": 85.72}, "sites": [["Fe", "2i", 0.0461, 0.1561, 0.0941], ["Mo", "2i", 0.0789, 0.2678, 0.546], ["Mo", "2i", 0.2774, 0.533, 0.7879], ["O", "2i", 0.0225, 0.1064, 0.8146], ["O", "2i", 0.0119, 0.4974, 0.3144], ["O", "2i", 0.1769, 0.7056, 0.9061], ["O", "2i", 0.1298, 0.1263, 0.3866], ["O", "2i", 0.1937, 0.6909, 0.5117], ["O", "2i", 0.2371, 0.3146, 0.9922], ["O", "2i", 0.2893, 0.3392, 0.6043], ["O", "2i", 0.3857, 0.922, 1.1881], ["O", "2i", 0.4932, 0.9895, 0.7811], ["O", "2i", 0.5064, 0.5573, 0.7714]], "relaxed_in": "r²SCAN+rVV10", "starting_structure": "a calculated one from the Alexandria database"}, "values": {"electron_mass_mₑ": 18, "electron_masses_by_direction_mₑ": {"at 7° from [101]": 12, "at 11° from [10−1]": 14, "at 8° from the normal to the ac plane": "over 50"}, "electron_mass_within_layers_mₑ": 23, "electron_density_of_states_mass_mₑ": 9.7, "effective_density_of_conduction_states_at_300_K_per_cm3": 7.5e+20, "conduction_bottom_at": "zone-boundary point k = (0.5, 0.5, 0)", "distance_to_the_next_conduction_band_of_its_spin_eV": 0.85, "hole_mass_mₑ": 12, "hole_masses_by_direction_mₑ": {"along c": 4.6, "at 23° from the normal to the ac plane": 32, "at 20° from the normal to the bc plane": "over 50"}, "hole_mass_within_layers_mₑ": 8.1, "hole_density_of_states_mass_mₑ": 10, "effective_density_of_valence_states_at_300_K_per_cm3": 8.1e+20, "valence_top_at": "zone-boundary point k = (0.5, 0.5, 0)", "distance_to_the_next_valence_band_of_its_spin_eV": 0.03}, "ground_state": {"method": "r²SCAN+rVV10", "program": "dft", "energy_above_hull_meV_per_atom": 154, "magnetic_order": "antiferromagnetic"}, "notes_on_the_results": {"notes": ["Electrons, whose edge lies at the zone-boundary point k = (0.5, 0.5, 0): 12.2 mₑ at 7° from [101], 14.1 at 11° from [10−1] and 89 at 8° from the normal to the ac plane, with a harmonic mean of 18.3. Within the layers the mass runs from 13.3 mₑ at 7° from c to 85 at 8° from the normal to the ac plane, with a harmonic mean of 23.0, or 21.0 with the heavier counted as 50. Their density-of-states mass, with all bands and valleys, is 9.66 mₑ. At the edge's own wavevector, the next band of its spin lies 0.94 eV higher. Among the states within 0.1 eV of the edge, that vertical distance falls to about 0.85 eV.", "Holes, whose edge lies at the zone-boundary point k = (0.5, 0.5, 0): 4.59 mₑ along c, 31.5 at 23° from the normal to the ac plane and 100 at 20° from the normal to the bc plane, with a harmonic mean of 11.6. Within the layers the mass runs from 4.59 mₑ along c to 34.2 at 4° from the normal to the ac plane, with a harmonic mean of 8.09. Their density-of-states mass, with all bands and valleys, is 10.1 mₑ. At the edge's own wavevector, the next band of its spin lies 0.13 eV lower. Among the states within 0.1 eV of the edge, that vertical distance falls to about 0.03 eV.", "HSE06 puts the valence top at zone-boundary point k = (0.5, 0, 0), so the holes' masses may differ from these.", "The gap of these bands, 1.08 eV, is well under HSE06's, 2.61, but HSE06 can overstate the gaps of such compounds, so either may be the nearer.", "The remaining notes are on the crystal's structure and ground state.", "The crystal's relaxation moved far from the starting structure."]}, "run_times": {"this_property": ["r²SCAN+rVV10 single point with band energies, 5 runs (26 atoms, 120 k-points, spin-polarised): from 94 s (bands at 76 k-points) to 4.7 min (bands at 320 k-points) on 16 vCPUs (Intel Xeon), summing to 15 min.", "BoltzTraP2, band interpolation and Boltzmann transport (26 atoms, 12 bands, 214 irreducible k-points): 7 s on 4 vCPUs (Intel Xeon).", "Together these used 4.0 vCPU-hours."]}}